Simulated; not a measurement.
{"material": "amorphous In₄₁Si₂₄Ga₂₂Sn₁₃ oxide", "nominal_atomic_percent": {"Ga": 8.19, "In": 15.27, "O": 62.76, "Si": 8.94, "Sn": 4.84}, "how_its_cells_were_made": "The learned potential PET-MAD-S 1.6 cooled 6 melts of about 102 atoms (starting temperature 3500 to 4300 K) at 77 to 95 K/ps, with its pressure corrected to DFT's, to 45% of their starting temperature, and then to 300 K in a few ps. VASP, in r²SCAN+rVV10 without spin, then relaxed each glass's atoms and volume at 0 K. Springs kept the hot anions from pairing. So fast a quench leaves more disorder than a real glass has, and the composition may really crystallise or unmix.", "cell": "Number 6 of 6. One cell's values scatter about the glass's.", "atoms_in_the_cell": {"Ga": 8, "In": 16, "O": 64, "Si": 9, "Sn": 5}, "structure": {"method": "A learned potential's quench, last relaxed in r²SCAN+rVV10 by our DFT code.", "cubic_cell_side_angstrom": 10.979, "positions_angstrom": {"Ga": [[10.0, 9.97, 6.43], [2.17, 9.18, 6.24], [7.6, 9.07, 8.7], [8.1, 3.2, 8.74], [6.37, 5.42, 3.27], [0.06, 4.3, 8.71], [4.67, 9.62, 7.48], [10.82, 4.75, 2.29]], "In": [[0.72, 10.28, 3.62], [8.09, 10.24, 3.8], [8.73, 5.75, 6.93], [2.26, 2.58, 3.28], [10.62, 7.97, 8.8], [4.27, 5.89, 6.37], [6.14, 4.19, 0.55], [6.09, 2.06, 2.98], [10.04, 0.9, 9.0], [0.84, 4.6, 5.41], [7.73, 7.62, 1.06], [2.98, 3.31, 8.18], [0.6, 7.34, 0.88], [4.81, 9.66, 3.71], [2.12, 10.73, 0.79], [9.42, 7.27, 4.09]], "O": [[1.59, 3.92, 9.71], [1.87, 0.72, 2.64], [3.03, 5.55, 7.97], [0.66, 5.18, 0.68], [1.48, 10.83, 5.53], [6.07, 6.77, 6.26], [0.69, 9.33, 1.67], [3.28, 8.3, 7.6], [8.03, 1.46, 8.04], [10.07, 5.68, 5.25], [10.69, 0.88, 6.97], [7.07, 8.98, 10.41], [3.15, 5.75, 0.0], [10.31, 6.51, 2.38], [8.63, 9.24, 2.05], [0.46, 8.87, 7.04], [0.32, 10.9, 10.47], [5.11, 5.55, 1.87], [7.96, 1.6, 1.79], [10.26, 5.92, 8.37], [7.31, 2.72, 10.47], [5.29, 6.71, 9.09], [7.9, 7.2, 8.56], [7.67, 6.66, 3.04], [8.47, 10.91, 5.75], [6.15, 0.46, 0.44], [4.0, 9.85, 5.76], [6.64, 8.82, 4.53], [1.26, 4.38, 3.38], [5.8, 8.34, 1.53], [8.72, 0.39, 10.63], [2.25, 6.96, 2.33], [9.81, 8.2, 10.85], [2.56, 6.05, 5.07], [2.57, 3.27, 1.02], [6.52, 9.2, 7.16], [1.17, 2.36, 5.12], [10.13, 3.12, 1.96], [8.46, 7.7, 6.01], [10.04, 9.3, 4.53], [7.13, 4.78, 8.49], [3.27, 1.0, 10.7], [8.75, 3.66, 6.84], [3.73, 8.29, 10.78], [1.0, 3.81, 7.24], [5.41, 4.81, 4.71], [1.8, 8.49, 4.48], [9.31, 9.69, 8.26], [7.01, 3.87, 2.51], [8.93, 2.14, 4.17], [2.34, 1.44, 7.5], [10.06, 0.45, 2.5], [4.2, 2.53, 4.1], [4.3, 3.33, 9.92], [6.41, 2.37, 5.34], [4.95, 2.58, 1.3], [4.2, 7.6, 3.67], [4.98, 10.28, 9.1], [6.24, 0.13, 3.44], [3.88, 9.94, 1.73], [7.18, 5.91, 10.83], [1.34, 7.5, 9.87], [4.33, 3.67, 6.62], [9.88, 3.03, 9.35]], "Si": [[3.81, 2.41, 0.18], [1.24, 1.28, 6.35], [2.05, 4.56, 0.13], [7.49, 1.27, 0.24], [6.87, 8.11, 5.95], [5.08, 3.29, 5.26], [2.62, 7.21, 3.92], [6.79, 6.19, 9.25], [9.35, 1.93, 2.64]], "Sn": [[4.13, 7.21, 1.49], [3.24, 7.03, 9.26], [8.26, 1.9, 6.06], [5.24, 9.74, 0.03], [9.93, 10.09, 0.76]]}}, "density": {"method": "The volume that VASP's r²SCAN+rVV10 gave after the learned potential's quench.", "known_error": "It was 4% from the measured density (root mean square) in 45 oxide glasses and dense films.", "g_per_cm3": 5.35}, "thermal_conductivity": {"method": "Calculated by the harmonic theory of Allen and Feldman, in r²SCAN+rVV10 without spin, by our plane-wave PAW DFT code. That relaxed the cell's atoms again at its volume, to 0.003 eV/Å, and found its force constants by perturbation theory, at 500 eV and Γ. They were interpolated to 4×4×4 wavevectors, with the long-ranged forces of the Born charges. A mode's diffusivity sums its couplings to the others by the heat flux, and we gave that sum's delta function a Gaussian's standard deviation of 1.1 meV, which is four spacings of the lower half of the modes. The modes have Bose–Einstein statistics, and the structure is frozen at every temperature. Anharmonicity, the long free paths of sound waves, any electrons' heat and a film's interfaces are left out.", "known_error": "It usually reads low, and it failed its check on films. For about 55 bulk oxide glasses at room temperature, it gave a median 0.8 of the measured value, and 0.65 to 1.1 for eight in ten. About a quarter of those were measured as diffusivities, which we multiplied by our own heat capacities. For 19 oxide and nitride films the median was 0.8 too, but that range was 0.5 to 1.6, and it predicted the changes between one laboratory's films no better than assuming none. In–Zn and In–Ga–Zn oxides read 0.45 to 0.75, and no oxide of Hf or Zr could be checked. Other temperatures are nearly unchecked, and the cold values can be much lower still, as Si₃N₄'s was at 100 K.", "cautions": ["Some of these results are doubtful; see the notes after them."], "at_300_k_w_per_m_k": 0.711, "along_x_y_and_z_at_300_k_w_per_m_k": [0.685, 0.717, 0.733], "by_temperature_w_per_m_k": {"100 K": 0.42, "150 K": 0.541, "200 K": 0.62, "250 K": 0.674, "300 K": 0.711, "400 K": 0.758, "500 K": 0.784, "600 K": 0.8}, "notes_on_the_results": {"cautions": ["In this cell, some interpolated modes away from Γ are imaginary, and are left out."]}}, "dielectric_response": {"method": "Perturbation theory in r²SCAN+rVV10 by our DFT code, on a shifted 2×2×2 mesh, with the ions' part from the harmonic modes at Γ. One soft mode can dominate that part in a cell.", "known_error": "These weren't themselves checked against measurements. In 356 oxide cells both constants were a median 2% above those of a method in VASP, whose static constant erred by about 25% against measured oxides. That one was 1.6 to 1.8 times too high for five of nine films with much La or Zr, and only 0.4 to 0.6 of the four highest measured constants, those of Nb₂O₅, SrTa₂O₆, LaLuO₃ and a bismuth borate.", "electronic_dielectric_constant": 3.55, "static_dielectric_constant": 12.3, "mean_born_charges_e": {"Ga": 2.91, "In": 3.28, "O": -1.95, "Si": 3.27, "Sn": 3.96}}, "run_times": ["r²SCAN+rVV10 relaxation, perturbation theory with a field and Allen–Feldman sums in our DFT code (102 atoms): 470 s on 16 vCPUs (AMD EPYC)."]}